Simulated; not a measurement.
{"formula": "TaCo2Pd", "space_group": "P4/mmm", "property": "electric field gradients and quadrupole couplings", "method": {"name": "r²SCAN", "program": "our DFT code", "known_error": "In our tests on 74 crystals, none a known magnet or with a U, 83 quadrupole couplings lay typically 10% from the measured ones, but small ones can be far off, and in four salts with nearly degenerate d orbitals Fe's Mössbauer splittings were mostly 1.6 to 3 times too large."}, "notes": ["The gradients are for atoms at rest. Vzz is the tensor's principal value of largest size. A coupling is the size of eQVzz/h, for the isotope's tabulated quadrupole moment Q (Stone, IAEA, INDC(NDS)-0833, 2021).", "Spin–orbit coupling is left out, which can move the gradients at and beside Ta. In our tests it moved some heavy elements' by next to nothing, and Bi's in Bi₂Se₃ by over half.", "The gradient at Pd is what is left of large parts that cancel. In our repeats of gradients over 0.3 × 10²¹ V/m² that passed our other checks, our DFT code's and VASP's sizes differed by over a quarter at 3 of 36 sites of Pd and 12 of 55 of Pt.", "The gradients are those of the magnetic state, whose order, uneven filling of the orbitals or slight distortion can give a site a gradient or an asymmetry that the structure's symmetry forbids. Where it makes a site's atoms differ, the largest is given. An NQR line leaves out the hyperfine field of that order, which would split it.", "The remaining notes are on the crystal's structure and ground state.", "r²SCAN puts the magnetic metals Cr, Fe and Co too low in energy beside many of their compounds, so one that has been made can seem unstable, most of all where that element is among its competing phases.", "r²SCAN can give a metal moments that are too large, or that the real one lacks, and can choose the wrong order."], "caution": "Some of these results are doubtful; see the notes after them.", "values": {"sites": {"Ta": {"Vzz_1e21_V_per_m2": 0.69, "asymmetry": 0.0, "isotope": "181Ta", "quadrupole_coupling_size_MHz": 52.8, "highest_NQR_line_MHz": 11.3}, "Co": {"Vzz_1e21_V_per_m2": -0.57, "asymmetry": 0.63, "Vzz_axis": "at right angles to c", "isotope": "59Co", "quadrupole_coupling_size_MHz": 5.75, "highest_NQR_line_MHz": 1.18}, "Pd": {"Vzz_1e21_V_per_m2": -2.69, "asymmetry": 0.0, "isotope": "105Pd", "quadrupole_coupling_size_MHz": 42.9, "highest_NQR_line_MHz": 12.9}}}, "structure": {"cell": {"a": 3.807, "c": 3.58}, "sites": [["Ta", "1a", 0, 0, 0], ["Co", "2e", 0, 0.5, 0.5], ["Pd", "1c", 0.5, 0.5, 0]], "relaxed_in": "r²SCAN", "starting_structure": "a calculated one from the Alexandria database"}, "ground_state": {"method": "r²SCAN", "program": "our DFT code", "energy_above_hull_meV_per_atom": 87, "magnetic_order": "ferromagnetic"}, "notes_on_the_results": {"notes": ["By Löwdin's projections, Co's d orbitals hold 7.90 electrons, and dxy + dx²−y² − (dxz + dyz)/2 − dz² is +0.03, with z along the axis of Vzz. These counts move charge from anions to cations, so they compare only between sites with like neighbours, and to about 0.03 electron. A positive imbalance makes Vzz more positive, but uneven p orbitals, which aren't counted, often outweigh it.", "At Ta and Pd, a coarser mesh of k-points may change the gradient by up to a quarter, or by 0.04 × 10²¹ V/m² where it is small."]}, "run_times": {"this_property": ["Our DFT code, r²SCAN single point with electric field gradients, 2 runs (4 atoms, spin-polarised): 59 s (7,200 k-points) and 2.5 min (18,900 k-points) on 16 vCPUs (Intel Xeon).", "Our DFT code, r²SCAN single point (4 atoms, 4,056 k-points, spin-polarised): 2.1 min on 4 vCPUs (Intel Xeon).", "Together these used 64 vCPU-minutes."]}}